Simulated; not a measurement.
{"material": "amorphous SiO₂/largely crystalline HfO₂ with an oxide layer of 75% Sn and 25% Al", "family": "dipole layers between amorphous silica and largely crystalline hafnia", "design": {"dopant": "Sn", "codopant": "Al", "share": 25}, "added_cations_1e14_per_cm2": {"Al": 1.81, "Sn": 5.44}, "method": "Learned potentials made this structure. NEP89 quenched the two films, and PET-MAD relaxed them, and then, with every mass set to 25 u, melted the middle of the stack at 5000 K, held it at 3200 K for 4.5 ps, cooled it to 1400 K in 9 ps and then to 100 K, and relaxed it. r²SCAN at 500 eV (PAW, Γ point, dipole correction) then relaxed it for up to 12 steps, towards 0.12 eV/Å. Atoms tagged 0 stayed where the potentials put them, and those tagged 2 moved as one body. The undoped stacks' and crystalline oxides' values were calculated beforehand in the DFT code, with the same PAW files. A threshold shift is the vacuum step of a blank, which is the same stack with a layer of HfO₂, less this stack's.", "check_against_measurements": "This method missed its check: for six elements, differences between mean shifts were 0.32 V off, where 0.25 was allowed and predicting no change gives 0.44. That supports a large change's direction, and not its size. The other quantities are unchecked. Measured with Al alone, in other stacks: +40 mV for each 10¹⁴/cm² (Suarez-Segovia et al., IEEE Electron Device Letters), and +0.12 V for 0.56 nm of its oxide (Zheng et al., IEEE Transactions on Electron Devices, 2022). No measured shift was compared for Sn.", "limits": "There is no silicon channel, gate metal or fixed charge, and the layer was put at the interface by hand. The potentials have no explicit long-range electrostatics. PET-MAD's energies favour large dipoles more than r²SCAN's do, so it probably exaggerates differences between layers. The slab's free faces can set its gap. The melt's height is fixed by an assumed volume for each oxide, which the added thickness mostly repeats.", "note": "This is one small glass. Its step scatters from glass to glass by 0.6 to 1.2 V, depending on the layer, so only the mean of many is a prediction. A state's shares are as the DFT code divides it among the atoms, and another division would give other shares.", "zero_of_the_shifts": "The blank only adds HfO₂ to HfO₂, which should shift nothing, yet its vacuum step lies 0.26 ± 0.05 V from that of the stack with no layer, for an unknown cause. So the zero of these shifts is unsure by about that much, and those from the blank were mostly more negative than the measured ones.", "threshold_shift_of_all_cells_V": {"mean": 0.015, "standard_error": 0.067, "cells": 117, "mean_from_the_stack_with_no_layer": 0.282}, "r2SCAN": {"vacuum_step_hafnia_less_silica_eV": -0.8, "slab_gap_eV": 2.144, "highest_filled_state_shares": {"O": 0.95, "Si": 0.0, "Hf": 0.05, "Sn": 0.0, "Al": 0.0}, "lowest_empty_state_shares": {"O": 0.57, "Si": 0.02, "Hf": 0.02, "Sn": 0.38, "Al": 0.02}, "threshold_shift_V": -0.628, "largest_force_left_eV_per_angstrom": 0.101, "dopants": {"Al": {"effective_coordination_number": 3.57, "oxygen_bond_angstrom": 1.749, "share_of_its_oxygens_on_Si": 0.5, "share_of_its_oxygens_on_Hf": 0.0}, "Sn": {"effective_coordination_number": 4.5, "oxygen_bond_angstrom": 2.014, "share_of_its_oxygens_on_Si": 0.36, "share_of_its_oxygens_on_Hf": 0.5}}, "Si_O_Si_bridges": 42, "oxygens_on_one_Si": 12, "O_O_bonds": 0}, "structure_from_the_learned_potentials": {"cell_angstrom": [10.5, 10.5, 29.0], "elements": "O Si Si Si O O O Si O O O Si Si O Si O Si Si Si O Si O O Si O O O Si Si O O O O O Si O O Si O O Si O O O O Si O O Si O O O O Si O Si O O O Si Si O O Si O O O O O O O O O O O O O O O Hf O O O Hf O O O Hf O O Hf O Hf O O O O Hf O O O Hf O O Hf O O Hf Hf Hf O O O Hf O Hf O O O O O Hf Hf Hf Hf O O O Hf Hf O O Hf O O O Hf Hf Hf O Hf O O O O Sn O O O O O O Sn Al O Sn O O O O O Sn Al O Sn O Sn", "tags": "00111100000110111001000110100110001110100111110011010100111110001101111012212111111212121221211121122221122121122121221212122111122212221121222111111111111111111111111", "positions_angstrom": [[3.377, 3.662, 5.862], [4.443, 4.417, 6.846], [7.261, 6.685, 8.959], [3.461, 0.769, 15.39], [9.5, 8.71, 11.588], [1.785, 5.968, 16.405], [4.053, 10.207, 8.311], [3.452, 9.07, 7.308], [10.32, 10.194, 5.676], [0.429, 7.787, 6.959], [9.6, 4.135, 7.174], [2.978, 10.443, 12.411], [4.476, 0.409, 9.746], [0.727, 4.237, 5.218], [5.14, 3.768, 12.414], [2.405, 8.69, 17.773], [2.314, 8.003, 13.979], [1.226, 7.245, 8.308], [0.24, 4.218, 8.292], [8.529, 2.766, 13.579], [5.361, 7.169, 6.79], [0.87, 9.965, 8.131], [9.397, 2.346, 5.185], [9.577, 8.608, 10.01], [0.674, 1.41, 9.926], [4.699, 8.564, 6.404], [8.033, 2.397, 10.841], [9.644, 3.925, 5.587], [10.428, 0.563, 8.806], [2.282, 9.006, 12.694], [9.286, 10.138, 9.457], [4.219, 6.012, 6.723], [7.773, 5.666, 7.818], [6.551, 6.678, 5.798], [1.313, 2.284, 11.11], [3.711, 1.806, 9.635], [9.916, 3.872, 9.635], [0.819, 9.331, 6.631], [3.984, 4.045, 13.495], [2.749, 7.837, 8.146], [1.814, 3.294, 6.065], [8.377, 7.762, 9.322], [2.051, 1.258, 12.112], [3.661, 0.314, 13.855], [5.791, 2.249, 12.318], [4.973, 3.144, 16.316], [6.019, 4.172, 6.454], [0.948, 5.666, 8.404], [6.84, 1.363, 11.39], [6.045, 0.753, 10.064], [9.992, 1.498, 7.552], [2.281, 6.422, 13.581], [1.41, 1.772, 5.655], [3.658, 3.395, 9.798], [2.364, 9.515, 6.18], [7.235, 5.285, 6.308], [8.811, 4.843, 11.862], [2.15, 3.527, 10.461], [0.484, 7.885, 9.614], [9.23, 3.463, 11.041], [7.377, 5.728, 11.86], [4.112, 3.984, 8.371], [5.928, 7.349, 8.318], [10.37, 1.303, 5.971], [7.535, 7.128, 12.645], [0.046, 2.969, 11.928], [1.483, 3.366, 7.663], [7.42, 0.136, 12.252], [3.918, 10.188, 11.109], [6.924, 5.88, 10.324], [4.628, 4.048, 10.895], [8.346, 4.826, 5.192], [8.968, 1.243, 20.067], [3.379, 5.323, 21.998], [10.378, 0.072, 21.994], [8.52, 3.877, 20.006], [6.878, 7.85, 21.807], [5.127, 1.559, 20.167], [6.338, 4.828, 12.686], [3.335, 7.868, 19.551], [5.19, 6.797, 20.15], [1.546, 1.439, 20.141], [3.638, 8.152, 14.914], [10.379, 3.849, 23.383], [1.548, 9.221, 20.072], [8.627, 2.555, 23.755], [0.071, 1.466, 18.012], [1.629, 1.186, 22.277], [4.51, 4.741, 16.291], [5.128, 7.808, 23.763], [3.379, 3.848, 23.38], [6.932, 4.346, 18.073], [5.13, 1.185, 22.277], [10.359, 6.743, 18.04], [1.479, 6.706, 20.09], [8.536, 0.42, 16.278], [3.377, 2.596, 21.794], [8.606, 0.137, 18.291], [7.072, 1.498, 18.391], [1.632, 4.995, 23.814], [3.379, 0.07, 21.991], [8.629, 6.441, 22.294], [1.628, 2.555, 23.748], [4.92, 2.588, 17.829], [1.491, 5.275, 18.484], [8.629, 10.252, 23.811], [10.38, 5.325, 22.002], [6.637, 8.249, 19.587], [10.378, 9.105, 23.39], [1.54, 0.007, 18.574], [4.809, 7.653, 17.792], [5.129, 2.554, 23.749], [10.371, 2.6, 21.796], [8.623, 5.366, 18.623], [5.129, 4.994, 23.813], [10.312, 8.06, 19.755], [10.37, 7.852, 21.808], [8.626, 7.809, 23.769], [7.121, 6.774, 18.317], [6.877, 2.598, 21.795], [1.279, 3.773, 14.733], [8.628, 1.188, 22.28], [6.644, 3.015, 19.662], [5.131, 6.437, 22.291], [6.88, 3.847, 23.382], [8.523, 9.118, 19.74], [4.87, 9.383, 19.706], [6.76, 9.552, 17.918], [5.278, 0.451, 18.393], [3.379, 9.103, 23.386], [6.881, 5.323, 21.999], [1.63, 10.25, 23.808], [10.342, 2.759, 19.746], [5.128, 10.25, 23.809], [1.626, 7.809, 23.761], [8.631, 4.996, 23.815], [5.316, 5.663, 18.305], [3.316, 2.736, 19.557], [6.879, 9.103, 23.389], [1.657, 3.939, 20.014], [1.629, 6.438, 22.291], [6.88, 0.07, 21.994], [3.376, 7.848, 21.806], [8.881, 6.559, 20.203], [3.333, 5.966, 18.658], [2.917, 5.058, 14.873], [10.363, 9.313, 17.897], [0.984, 8.44, 14.841], [9.076, 5.894, 14.774], [8.387, 8.856, 14.334], [3.284, 0.897, 18.453], [1.924, 0.749, 16.019], [8.031, 1.939, 15.284], [7.914, 7.204, 14.444], [2.29, 3.448, 17.636], [0.967, 2.539, 16.468], [9.613, 3.086, 15.897], [3.82, 2.34, 15.496], [6.368, 2.875, 15.576], [10.244, 4.166, 18.187], [4.931, 4.151, 19.769], [9.8, 4.208, 14.15], [8.258, 9.163, 12.668], [4.632, 10.435, 16.285], [0.936, 7.854, 16.674], [6.456, 7.139, 15.408], [5.214, 8.45, 16.062]]}, "structure_after_r2SCAN": {"cell_angstrom": [10.5, 10.5, 29.0], "elements": "O Si Si Si O O O Si O O O Si Si O Si O Si Si Si O Si O O Si O O O Si Si O O O O O Si O O Si O O Si O O O O Si O O Si O O O O Si O Si O O O Si Si O O Si O O O O O O O O O O O O O O O Hf O O O Hf O O O Hf O O Hf O Hf O O O O Hf O O O Hf O O Hf O O Hf Hf Hf O O O Hf O Hf O O O O O Hf Hf Hf Hf O O O Hf Hf O O Hf O O O Hf Hf Hf O Hf O O O O Sn O O O O O O Sn Al O Sn O O O O O Sn Al O Sn O Sn", "tags": "00111100000110111001000110100110001110100111110011010100111110001101111012212111111212121221211121122221122121122121221212122111122212221121222111111111111111111111111", "positions_angstrom": [[3.377, 3.662, 5.862], [4.443, 4.417, 6.846], [7.256, 6.679, 8.957], [3.404, 0.447, 15.201], [9.567, 8.728, 11.575], [1.691, 5.658, 16.205], [4.053, 10.207, 8.311], [3.452, 9.07, 7.308], [10.32, 10.194, 5.676], [0.429, 7.787, 6.959], [9.6, 4.135, 7.174], [2.96, 10.18, 12.278], [4.576, 0.316, 9.738], [0.727, 4.237, 5.218], [5.238, 3.681, 12.365], [2.274, 8.325, 17.562], [2.376, 7.692, 13.787], [1.226, 7.245, 8.308], [0.24, 4.218, 8.292], [8.455, 2.735, 13.358], [5.361, 7.169, 6.79], [0.87, 9.965, 8.131], [9.397, 2.346, 5.185], [9.58, 8.607, 10.001], [0.696, 1.392, 9.911], [4.699, 8.564, 6.404], [8.129, 2.216, 10.755], [9.644, 3.925, 5.587], [10.428, 0.563, 8.806], [2.323, 8.71, 12.503], [9.284, 10.133, 9.444], [4.219, 6.012, 6.723], [7.773, 5.666, 7.818], [6.551, 6.678, 5.798], [1.377, 2.171, 11.13], [3.955, 1.779, 9.667], [9.968, 3.793, 9.627], [0.819, 9.331, 6.631], [4.048, 3.856, 13.416], [2.749, 7.837, 8.146], [1.814, 3.294, 6.065], [8.364, 7.755, 9.35], [2.032, 1.025, 12.06], [3.699, -0.025, 13.69], [5.886, 2.164, 12.233], [4.922, 2.81, 16.098], [6.019, 4.172, 6.454], [0.948, 5.666, 8.404], [6.947, 1.22, 11.398], [6.16, 0.505, 10.126], [9.992, 1.498, 7.552], [2.177, 6.122, 13.385], [1.41, 1.772, 5.655], [3.758, 3.351, 9.808], [2.364, 9.515, 6.18], [7.235, 5.285, 6.308], [8.826, 4.75, 11.75], [2.269, 3.387, 10.524], [0.479, 7.884, 9.601], [9.261, 3.346, 11.006], [7.419, 5.652, 11.802], [4.112, 3.984, 8.371], [5.928, 7.349, 8.318], [10.37, 1.303, 5.971], [7.656, 7.05, 12.573], [0.098, 2.9, 11.926], [1.483, 3.366, 7.663], [7.522, 0.071, 12.411], [3.922, 10.025, 10.996], [6.904, 5.847, 10.295], [4.744, 4.04, 10.859], [8.346, 4.826, 5.192], [8.897, 0.814, 19.767], [3.217, 4.925, 21.742], [10.216, -0.326, 21.739], [8.372, 3.466, 19.751], [6.715, 7.452, 21.552], [4.929, 1.178, 19.926], [6.4, 4.771, 12.672], [3.184, 7.474, 19.316], [5.045, 6.416, 19.915], [1.404, 1.058, 19.895], [3.765, 7.671, 14.651], [10.217, 3.451, 23.128], [1.359, 8.847, 19.843], [8.465, 2.157, 23.499], [-0.03, 1.104, 17.727], [1.466, 0.787, 22.022], [4.432, 4.405, 16.134], [4.965, 7.409, 23.508], [3.217, 3.449, 23.125], [6.786, 3.946, 17.846], [4.968, 0.786, 22.022], [10.2, 6.395, 17.774], [1.294, 6.332, 19.839], [8.258, 0.185, 16.019], [3.215, 2.198, 21.539], [8.475, -0.228, 17.988], [6.903, 1.018, 18.274], [1.47, 4.597, 23.559], [3.216, -0.329, 21.736], [8.466, 6.043, 22.039], [1.465, 2.157, 23.493], [4.859, 2.2, 17.589], [1.338, 4.921, 18.262], [8.466, 9.854, 23.556], [10.217, 4.927, 21.746], [6.48, 7.841, 19.343], [10.215, 8.706, 23.135], [1.398, -0.364, 18.353], [4.63, 7.215, 17.536], [4.966, 2.156, 23.494], [10.209, 2.202, 21.541], [8.468, 4.964, 18.381], [4.967, 4.596, 23.558], [10.142, 7.69, 19.509], [10.207, 7.453, 21.553], [8.464, 7.41, 23.514], [6.967, 6.376, 18.081], [6.715, 2.2, 21.54], [1.31, 3.492, 14.556], [8.466, 0.79, 22.025], [6.47, 2.622, 19.424], [4.968, 6.038, 22.036], [6.718, 3.449, 23.127], [8.339, 8.737, 19.411], [4.726, 8.987, 19.447], [6.542, 9.104, 17.54], [5.099, 0.059, 18.16], [3.216, 8.705, 23.131], [6.718, 4.925, 21.744], [1.467, 9.852, 23.553], [10.2, 2.377, 19.492], [4.965, 9.852, 23.554], [1.464, 7.41, 23.506], [8.468, 4.598, 23.56], [5.157, 5.269, 18.081], [3.162, 2.371, 19.335], [6.716, 8.704, 23.134], [1.488, 3.567, 19.78], [1.466, 6.039, 22.036], [6.717, -0.328, 21.739], [3.214, 7.45, 21.551], [8.724, 6.175, 19.947], [3.179, 5.568, 18.486], [2.895, 4.839, 14.72], [10.229, 8.96, 17.615], [1.111, 8.226, 14.682], [9.217, 5.673, 14.682], [8.61, 8.596, 14.345], [3.12, 0.559, 18.171], [1.837, 0.426, 15.715], [7.951, 1.68, 14.92], [8.041, 6.976, 14.38], [2.206, 3.109, 17.425], [0.94, 2.178, 16.238], [9.61, 2.705, 15.606], [3.766, 2.013, 15.282], [6.312, 2.632, 15.324], [10.105, 3.796, 17.935], [4.768, 3.762, 19.544], [9.882, 3.98, 14.012], [8.345, 9.005, 12.718], [4.504, 10.068, 16.097], [0.805, 7.516, 16.439], [6.542, 6.875, 15.232], [5.266, 8.119, 15.936]]}, "run_times": ["melt and quench of 2 cells with the learned potential PET-MAD, 64 runs (167 atoms): 3,048 to 6,376 s each on 4 vCPUs (AMD EPYC, Intel Xeon).", "r²SCAN relaxation, 128 runs (167 atoms): 121 to 1,069 s each on 16 vCPUs (AMD EPYC, Intel Xeon).", "HSE06 single point, 2 runs (167 atoms): 649 to 962 s each on 16 vCPUs (Intel Xeon)."]}